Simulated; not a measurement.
{"formula": "CaAu2Ga5", "space_group": "Immm", "property": "Bader charges", "method": {"name": "r²SCAN, with Bader's analysis of the density", "program": "our DFT code", "known_error": "In our tests on over 100 crystals, our DFT code's and VASP's mean charges of an element differed by 0.01 e in the median, and by about 0.3 e at most, in perchlorates, where our DFT code's match a calculation with all the electrons."}, "notes": ["Sites are numbered by element in the order of the structure's list, and are given only where an element's atoms differ by 0.05 e or more.", "A Bader charge is not an oxidation state: in a salt it's usually smaller, and in an alloy it also counts how the atoms share the space.", "Our own script averages the atoms' charges, and gives any maximum of the density on a bond between two like atoms of a non-metal or metalloid to those atoms.", "Electrons between the atoms, as in an electride, count as an atom's unless the density has a maximum there.", "The values leave out spin–orbit coupling."], "values": {"mean_charges_e": {"Ca": 1.45, "Au": -1.18, "Ga": 0.18}, "charges_of_unlike_sites_e": {"Ga1": 0.08, "Ga2": 0.2}, "mean_basin_volumes_Å3": {"Ca": 14.6, "Au": 25.7, "Ga": 17.4}}, "structure": {"cell": {"a": 4.065, "b": 7.483, "c": 10.048}, "sites": [["Ca", "2a", 0, 0, 0], ["Au", "4j", 0.5, 0, 0.2404], ["Ga", "2d", 0.5, 0, 0.5], ["Ga", "8l", 0, 0.1891, 0.364]], "relaxed_in": "r²SCAN", "starting_structure": "a calculated one from the Alexandria database"}, "ground_state": {"method": "r²SCAN", "program": "our DFT code", "energy_above_hull_meV_per_atom": 80, "magnetic_order": "none"}, "run_times": {"this_property": ["Our DFT code, r²SCAN single point with Bader charges (8 atoms, 576 k-points): 38 s on 4 vCPUs (Intel Xeon)."]}}